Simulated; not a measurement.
{"formula": "Ba2AgSi3", "space_group": "Fddd", "property": "point defect", "of": {"defect": "Ge on Si's site", "site": ["Si", "32h", 0.114, 0.2953, 0.878]}, "method": {"name": "r²SCAN supercell at one k-point, searched from several starting structures in PBEsol, corrected for its size, and set against HSE06's band edges", "program": "VASP 6.6.1, with our DFT code for the band edges and the permittivity, and pydefect 0.10.1 for the correction", "known_error": "This sort of defect wasn't checked systematically, but donors' levels deeper than 0.1 eV were 0.4 eV from measured ones on average, and anion vacancies' 0.6 eV; formation energies were 0.5 eV off for Schottky and Frenkel pairs, nearly all in halides, and a like calculation of neutral oxygen vacancies was 0.8 eV off; those tests had no host whose gap r²SCAN closes."}, "notes": ["Aligned by the mean electrostatic potential, HSE06's valence-band top lies 0.11 eV below r²SCAN's, and its conduction-band bottom 0.01 eV below r²SCAN's, whose gap is 0.07 eV with the supercell's settings. Unless it is said below, a deep level stays put while those edges move, so its depth changes by that edge's shift.", "An electron that might trap itself beside it wasn't sought. Only the nearest neighbours are listed, so longer bonds may be left out.", "The remaining notes are on the crystal's structure and ground state.", "In an intermetallic compound, boride, carbide or silicide of a transition metal, the gap in r²SCAN can be too wide as well as too narrow."], "caution": "Some of these results are doubtful; see the notes after them.", "structure": {"origin_choice": 2, "cell": {"a": 8.615, "b": 14.934, "c": 19.893}, "sites": [["Ba", "16g", 0.125, 0.125, 0.0006], ["Ba", "16g", 0.125, 0.125, 0.5004], ["Ag", "16f", 0.125, 0.292, 0.125], ["Si", "16f", 0.125, 0.4653, 0.125], ["Si", "32h", 0.114, 0.2953, 0.878]], "relaxed_in": "r²SCAN", "starting_structure": "a measured one from the Crystallography Open Database"}, "values": {"host_band_gap_eV": 0.17, "stable_charges": [0], "transition_levels": [], "formation_energy_with_fermi_level_at_valence_band_top_eV": {"0": 0.07}, "formation_energy_with_fermi_level_in_mid_gap_eV": 0.07, "growth_for_these_energies": {"favours_the_defect": "most", "chemical_potentials_from_elements_at_0_K_eV": {"Ge": -0.44, "Si": -0.23}, "in_equilibrium_with": ["solid Ba₂AgGe₃ (structure by analogy)"]}}, "ground_state": {"method": "r²SCAN", "program": "our DFT code", "energy_above_hull_meV_per_atom": 0, "magnetic_order": "none"}, "notes_on_the_results": {"notes": ["Charges from +2 to −2 were calculated, in a supercell of 72 atoms whose images lie 12.4 Å apart. There, at one mean-value k-point, away from Γ, VASP relaxed 16 defect structures with PBEsol, and then, with r²SCAN, the best at each charge that the defect held. A relaxation stops, often at its first step in the second functional, once it is predicted to gain under 4 meV more in the first or 8 meV in the second, and that gain is counted. One that runs out of steps may have up to 50 meV left. The size correction (after Kumagai and Oba) uses a static permittivity of 27 to 41 by axis, from our DFT code's perturbation theory with r²SCAN. That functional gives this crystal a direct gap of only 0.11 eV, so the permittivity is a rough one, from a coarse k-mesh that avoids the points of high symmetry. Of two sites it is on the one that is lowest at a charge of 0, by 0.01 eV in PBEsol. Its other charges were started only there, and on another site its levels may differ.", "The defect is neutral at every Fermi level, with no level in the gap.", "At a charge of 0, it has 2 Si at 2.44 Å and 1 Ag at 2.66 Å, where Si had 2 Si at 2.38 Å and 1 Ag at 2.60 Å.", "The remaining notes are on the crystal's structure and ground state.", "Learned potentials relaxed some other structures of this formula and put them higher, and DFT didn't calculate them, so one may still be lower."]}, "run_times": {"this_property": ["Our DFT code, r²SCAN single point (24 atoms, 3×3×3 k-mesh): 19 s on 4 vCPUs (AMD EPYC).", "Our DFT code, HSE06 single point with band energies, 3 runs (24 atoms, 45 k-points): from 5.8 min (bands at 2 k-points) to 7.0 min (bands at 4 k-points) on 32 vCPUs (AMD EPYC), summing to 19 min.", "Our DFT code, r²SCAN single point with band energies (24 atoms, 45 k-points, bands at 4 k-points): 13 s on 16 vCPUs (AMD EPYC).", "Our DFT code, r²SCAN DFPT permittivity and Born charges with their ground state (24 atoms, 3×3×3 k-mesh): 11 min on 16 vCPUs (AMD EPYC).", "Our DFT code, r²SCAN DFPT Γ-point phonons with their ground state (24 atoms, 3×3×3 k-mesh): 77 min on 16 vCPUs (AMD EPYC).", "pydefect, finite-size charge corrections, 12 runs: 2 to 4 s each on 4 vCPUs, summing to 36 s.", "Its runs, timed or not, include those on the perfect crystal, and any on an element, but not those behind its hull of competing phases."]}}